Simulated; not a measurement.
{"formula": "Al2Se3", "space_group": "Cc", "property": "point defect", "of": {"defect": "F on Se's site", "site": ["Se", "4a", 0.2021, 0.0889, 0.6288]}, "method": {"name": "r²SCAN supercell at one k-point, searched from several starting structures in PBEsol, corrected for its size, and set against HSE06's band edges", "program": "VASP 6.6.1, with our DFT code for the band edges and the permittivity, and pydefect 0.10.1 for the correction"}, "notes": ["The remaining notes are on the crystal's structure and ground state.", "The gap in r²SCAN is typically 20 to 30% too narrow, by our tests."], "caution": "Some of these results are doubtful; see the notes after them.", "values": {"host_band_gap_eV": 2.89, "stable_charges": [1, 0, -1], "transition_levels": [{"charges": "+1/0", "above_valence_band_eV": 1.81, "below_conduction_band_eV": 1.08, "kind": "electron localised at the defect"}, {"charges": "0/-1", "above_valence_band_eV": 1.93, "below_conduction_band_eV": 0.96}], "formation_energy_with_fermi_level_at_valence_band_top_eV": {"+1": -0.31, "0": 1.5, "-1": 3.43, "-2": 6.82}, "formation_energy_with_fermi_level_in_mid_gap_eV": 1.14, "growth_for_these_energies": {"favours_the_defect": "most", "chemical_potentials_from_elements_at_0_K_eV": {"F": -5.1, "Se": -1.55}, "in_equilibrium_with": ["solid Al₇Se₁₀ (structure by analogy)", "solid AlF₃ from the Materials Project"]}, "unpaired_electrons": {"+1": 0, "0": 1, "-1": 0}, "capture_of_a_carrier": {"charge_before": 0, "captures": "hole", "zero_phonon_line_eV": 1.81, "relaxation_energy_eV": 1.18, "mean_phonon_energy_meV": 30, "huang_rhys_factor": 38.6, "classical_barrier_to_nonradiative_capture_eV": 0.09, "emission_peak_if_radiative_eV": 0.63, "emission_width_at_300_K_eV": 0.61}}, "structure": {"cell": {"a": 11.824, "b": 6.78, "c": 7.392, "beta": 121.09}, "sites": [["Al", "4a", 0, 0.0657, 0], ["Al", "4a", 0.1589, 0.4035, 0.4879], ["Se", "4a", 0.0292, 0.4139, 0.1035], ["Se", "4a", 0.2021, 0.0889, 0.6288], ["Se", "4a", 0.3628, 0.4112, 0.1152]], "relaxed_in": "r²SCAN", "starting_structure": "a measured one from the Crystallography Open Database"}, "ground_state": {"method": "r²SCAN", "program": "our DFT code", "energy_above_hull_meV_per_atom": 0, "magnetic_order": "none"}, "notes_on_the_results": {"notes": ["Charges from +1 to −3 were calculated, in a supercell of 50 atoms whose images lie 10.2 Å apart. There, at one mean-value k-point, away from Γ, VASP relaxed 19 defect structures with PBEsol, and then, with r²SCAN, the best at each charge that the defect held. A relaxation stops, often at its first step in the second functional, once it is predicted to gain under 4 meV more in the first or 8 meV in the second, and that gain is counted. One that runs out of steps may have up to 50 meV left. The size correction (after Kumagai and Oba) uses a static permittivity of 7.2 to 10.3 by axis. Of three sites it is on the one that is lowest at a charge of +1, by 0.06 and 1.06 eV in PBEsol. Its other charges were started only there, and on another site its levels may differ.", "Aligned by the mean electrostatic potential, HSE06's valence-band top lies 0.35 eV below r²SCAN's, and its conduction-band bottom 0.03 eV above r²SCAN's, whose gap is 2.51 eV with the supercell's settings. Unless it is said below, a deep level stays put while those edges move, so its depth changes by that edge's shift.", "At the level (+1/0) the electron is localised on and around one Al (one with 1 F and 3 Se neighbours). Its energy is taken from the orbital that it fills, in the distorted cell with that orbital empty, since r²SCAN would spread it out, and moves with the conduction-band bottom from r²SCAN to HSE06.", "At a charge of +1, it has 2 Al at 1.84 Å, where Se had 2 Al at 2.31 Å, and lies 1.0 Å off the site. At a charge of −1, it has 1 Al at 1.69 Å, where Se had 2 Al at 2.31 Å (of which 1 Al is now 3.19 Å away), and lies 1.2 Å off the site, and one Al atom has moved 0.7 Å towards the defect's site. At a charge of 0 the defect has the localised electron. 39% of its orbital is on one Al, with 39% in all on three Se and 7% on one F nearby. The Al's bond to F, of 1.84 Å, lengthens by 0.22 Å, and its 3 bonds to Se, of 2.40 Å, lengthen by between 0.15 and 0.20 Å. The Al moves 0.41 Å relative to those neighbours.", "At a charge of 0 the defect can capture a hole from the valence-band top, which frees 1.81 eV. The atoms then move, by 6.4 amu^½ Å in mass-weighted distance, and give 1.18 eV to phonons, so the emission peaks at 0.63 eV. Of that relaxation, 0.12 eV is the correction for the cell's size, mostly for the ions' polarisation beyond it. The motion and its forces are only those within the cell. By the forces that set off that motion, the phonons' mean energy is 30 meV, and so the Huang–Rhys factor is 39. That makes the band 0.45 eV wide at half its height in the cold, and 0.61 eV at 300 K. The two states' parabolas cross 0.09 eV up, which is the classical barrier to capture without light. Any error in HSE06's gap passes into these energies. Stiff modes rule the phonons' mean energy, so the Huang–Rhys factor is a lower bound. In our tests in GaN, this method's emission peaks were 0.15 to 0.9 eV too low.", "With the Fermi level at the valence-band top, the formation energy is 10.22 eV at a charge of −3. By these runs that charge is never stable, and in a larger cell the defect may not keep it.", "F₂ is taken as no richer than at 1000 K and 1 bar, and all else is at 0 K. With the Fermi level less than 0.31 eV above the valence-band top its energy is below zero, so it would form until it had pushed the Fermi level back.", "The charge 0 is stable by only 0.06 eV, which is within this method's error, so it may not be stable at all. Only the nearest neighbours are listed, so longer bonds may be left out. HSE06 often makes so wide a gap too narrow, by a few tenths of an eV or, in the widest, by over 2 eV, so levels may lie further from one edge or both than is given, and one just inside the true gap may be missed. The edges' error also passes into the formation energies of charged states, and of those with a shallow or localised carrier."], "on_the_method": {"known_error": "Twenty donors' levels were 0.15 eV from measured ones on average, but the seven deeper than 0.1 eV were 0.4 off and the worst 1.4; formation energies were 0.5 eV off for Schottky and Frenkel pairs, nearly all in halides, and a like calculation of neutral oxygen vacancies was 0.8 eV off."}}, "run_times": {"this_property": ["Our DFT code, r²SCAN single point (10 atoms, 36 k-points): 8 s on 4 vCPUs (AMD EPYC).", "Our DFT code, HSE06 single point with band energies (10 atoms, 36 k-points, bands at 5 k-points): 94 s on 16 vCPUs (AMD EPYC).", "Our DFT code, r²SCAN single point with band energies (10 atoms, 75 k-points, bands at 4 k-points): 13 s on 4 vCPUs (AMD EPYC).", "Our DFT code, r²SCAN DFPT Γ-point phonons, permittivity and Born charges with their ground state (10 atoms, 60 k-points, further k-points of its own for the field's response): 46 s on 16 vCPUs (AMD EPYC).", "pydefect, finite-size charge corrections, 24 runs: 2 to 3 s each on 4 vCPUs (AMD EPYC), summing to 55 s.", "Its runs, timed or not, include those on the perfect crystal, and any on an element, but not those behind its hull of competing phases."]}}